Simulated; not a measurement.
{"material": "amorphous SiO₂/largely crystalline HfO₂ with an oxide layer of 75% Tm and 25% Po", "family": "dipole layers between amorphous silica and largely crystalline hafnia", "design": {"dopant": "Po", "codopant": "Tm", "share": 75}, "added_cations_1e14_per_cm2": {"Po": 1.81, "Tm": 5.44}, "method": "Learned potentials made this structure. NEP89 quenched the two films, and PET-MAD relaxed them, and then, with every mass set to 25 u, melted the middle of the stack at 5000 K, held it at 3200 K for 4.5 ps, cooled it to 1400 K in 9 ps and then to 100 K, and relaxed it. r²SCAN in our DFT code at 500 eV (PAW, Γ point, dipole correction) then relaxed it for up to 12 steps, towards 0.12 eV/Å. Atoms tagged 0 stayed where the potentials put them, and those tagged 2 moved as one body. The undoped stacks' and crystalline oxides' values were calculated beforehand in our DFT code, with the same PAW files. A threshold shift is the vacuum step of a blank, which is the same stack with a layer of HfO₂, less this stack's. The learned potential is poor for open 4f shells, so it melted Lu in place of Tm, and only the DFT relaxation tells the two apart. There Tm is trivalent, with its 4f electrons held in the core, so their levels are left out of the gap.", "check_against_measurements": "This method missed its check: for six elements, differences between mean shifts were 0.32 V off, where 0.25 was allowed and predicting no change gives 0.44. That supports a large change's direction, and not its size. The other quantities are unchecked. No measured shift was compared for Po. No measured shift was compared for Tm.", "limits": "There is no silicon channel, gate metal or fixed charge, and the layer was put at the interface by hand. The potentials have no explicit long-range electrostatics. PET-MAD's energies favour large dipoles more than r²SCAN's do, so it probably exaggerates differences between layers. The slab's free faces can set its gap. The melt's height is fixed by an assumed volume for each oxide, which the added thickness mostly repeats.", "note": "This is one small glass. Its step scatters from glass to glass by 0.6 to 1.2 V, depending on the layer, so only the mean of many is a prediction. A state's shares are as our DFT code divides it among the atoms, and another division would give other shares.", "caution": "Some of these results are doubtful; see the notes after them.", "zero_of_the_shifts": "The blank only adds HfO₂ to HfO₂, which should shift nothing, yet its vacuum step lies 0.26 ± 0.05 V from that of the stack with no layer, for an unknown cause. So the zero of these shifts is unsure by about that much, and those from the blank were mostly more negative than the measured ones.", "threshold_shift_of_all_cells_V": {"mean": -0.529, "standard_error": 0.073, "cells": 125, "mean_from_the_stack_with_no_layer": -0.262}, "r2SCAN": {"vacuum_step_hafnia_less_silica_eV": -0.107, "slab_gap_eV": 2.775, "highest_filled_state_shares": {"O": 0.95, "Si": 0.0, "Hf": 0.05, "Tm": 0.0, "Po": 0.0}, "lowest_empty_state_shares": {"O": 0.48, "Si": 0.05, "Hf": 0.0, "Tm": 0.02, "Po": 0.45}, "threshold_shift_V": -1.518, "largest_force_left_eV_per_angstrom": 0.067, "dopants": {"Po": {"effective_coordination_number": 4.39, "oxygen_bond_angstrom": 2.161, "share_of_its_oxygens_on_Si": 0.78, "share_of_its_oxygens_on_Hf": 0.33}, "Tm": {"effective_coordination_number": 4.73, "oxygen_bond_angstrom": 2.183, "share_of_its_oxygens_on_Si": 0.61, "share_of_its_oxygens_on_Hf": 0.5}}, "Si_O_Si_bridges": 35, "oxygens_on_one_Si": 26, "O_O_bonds": 0}, "structure_from_the_learned_potentials": {"cell_angstrom": [10.5, 10.5, 29.0], "elements": "O Si O O O O O O O O O O O Si Si Si O O Si Si O O O O Si Si O Si Si O Si O Si O O O O Si O Si Si O O O Si O O O O O Si O O O O O O O Si O Si O Si O O Si Si Si Si O O O O Hf O O O Hf O O O Hf O O Hf O O Hf Hf O O Hf O O O O Hf O O O O Hf Hf O Hf O Hf Hf O Hf O O O Hf O O Hf O O Hf O O O Hf Hf O Hf O O O O Hf Hf O O Hf O O O O O Hf O O O Tm O Tm Tm Tm O O O O O Po O O O O Tm O Tm Po O", "tags": "100110001110111100110010000011100110110001111101011010011110000111001100121121222111221122211111122121222221211212221121221121112212211221112221111111111111111111111", "positions_angstrom": [[7.64, 3.842, 11.816], [8.002, 7.991, 5.916], [7.133, 3.147, 7.287], [7.997, 6.532, 9.371], [1.057, 6.287, 10.477], [8.863, 3.274, 5.379], [6.727, 7.056, 5.529], [1.797, 2.548, 8.366], [3.61, 6.121, 13.445], [6.138, 5.16, 10.2], [2.726, 10.342, 11.938], [3.029, 1.208, 6.452], [0.407, 9.503, 11.845], [9.347, 9.244, 11.326], [9.009, 1.813, 16.89], [4.145, 0.42, 11.348], [7.755, 9.486, 5.254], [6.931, 1.698, 5.03], [6.462, 3.632, 10.747], [6.28, 6.625, 15.572], [6.109, 5.636, 7.662], [7.339, 0.576, 7.39], [10.243, 3.044, 10.306], [2.779, 5.827, 8.268], [5.842, 5.8, 6.075], [6.678, 1.872, 8.157], [9.803, 2.257, 7.835], [6.895, 0.259, 5.832], [4.37, 8.766, 9.291], [3.569, 5.564, 10.751], [2.117, 5.844, 13.926], [10.271, 7.116, 8.047], [10.006, 3.238, 6.516], [1.962, 0.847, 15.014], [9.541, 2.64, 13.95], [5.298, 10.439, 5.834], [6.85, 2.4, 9.721], [6.184, 0.832, 13.758], [10.113, 4.796, 6.962], [2.876, 5.554, 6.668], [8.895, 7.682, 8.705], [6.758, 9.953, 14.215], [3.643, 1.709, 10.508], [4.832, 9.775, 10.455], [4.495, 2.996, 14.566], [0.825, 1.611, 12.424], [8.03, 8.326, 7.501], [5.631, 4.077, 14.154], [1.516, 6.285, 6.083], [8.926, 7.935, 12.201], [1.245, 0.338, 11.455], [4.183, 9.732, 7.999], [8.564, 0.101, 11.593], [0.881, 2.665, 5.867], [4.234, 6.1, 5.944], [9.29, 8.808, 9.768], [6.48, 6.761, 13.951], [3.018, 7.979, 9.686], [2.49, 6.423, 9.792], [3.01, 3.944, 6.474], [10.464, 6.344, 6.623], [6.355, 4.455, 5.26], [4.367, 0.51, 7.037], [7.964, 2.892, 16.228], [0.82, 0.751, 9.923], [6.423, 6.288, 9.076], [2.219, 2.569, 6.786], [7.271, 3.165, 5.674], [0.372, 2.174, 9.13], [5.56, 7.639, 9.238], [9.401, 7.14, 5.617], [5.075, 1.674, 7.94], [0.162, 10.293, 19.622], [9.167, 10.062, 23.542], [8.999, 7.727, 18.264], [3.008, 9.446, 16.281], [5.667, 8.599, 22.149], [9.022, 0.83, 19.881], [2.167, 0.822, 21.962], [2.168, 3.347, 22.15], [7.418, 0.856, 23.918], [5.697, 1.096, 19.63], [7.035, 5.215, 16.038], [4.76, 6.676, 16.104], [7.416, 7.48, 22.438], [3.915, 6.106, 23.91], [4.827, 0.04, 17.849], [3.483, 0.924, 16.607], [2.167, 10.064, 23.543], [3.918, 8.914, 23.97], [9.165, 0.816, 21.959], [6.87, 4.023, 17.787], [7.356, 2.046, 20.408], [2.193, 1.477, 18.034], [9.962, 9.166, 14.946], [7.459, 7.362, 20.407], [3.469, 5.223, 16.937], [3.917, 0.856, 23.913], [2.167, 8.597, 22.151], [0.4, 7.288, 20.36], [5.668, 6.073, 21.957], [5.819, 6.4, 19.753], [3.917, 2.231, 22.443], [9.167, 3.342, 22.154], [5.667, 4.816, 23.539], [7.414, 3.666, 23.969], [3.916, 7.483, 22.44], [2.044, 0.483, 19.868], [7.416, 8.914, 23.965], [7.819, 3.888, 14.336], [3.876, 1.637, 20.301], [0.418, 3.663, 23.969], [2.406, 4.288, 18.407], [5.668, 10.065, 23.542], [9.169, 8.593, 22.151], [0.414, 6.104, 23.919], [0.727, 3.169, 18.506], [3.976, 6.984, 20.265], [9.17, 6.066, 21.958], [3.919, 8.526, 17.89], [2.161, 6.071, 21.96], [3.918, 3.666, 23.968], [2.722, 6.878, 17.822], [7.669, 8.976, 17.767], [0.416, 7.477, 22.444], [5.189, 5.097, 18.23], [9.201, 6.404, 19.748], [2.947, 9.347, 19.348], [0.418, 8.913, 23.97], [7.416, 6.107, 23.91], [10.491, 4.939, 19.082], [2.167, 4.815, 23.542], [7.416, 2.229, 22.444], [7.393, 10.208, 19.392], [5.881, 2.421, 18.203], [0.417, 2.228, 22.443], [5.667, 3.348, 22.148], [1.19, 7.169, 13.696], [0.044, 2.363, 16.511], [0.579, 2.241, 20.253], [5.67, 0.822, 21.961], [9.167, 4.814, 23.542], [0.415, 0.854, 23.914], [2.099, 5.286, 15.442], [9.127, 2.358, 18.453], [1.388, 9.183, 14.625], [5.07, 1.464, 14.897], [10.301, 6.192, 12.251], [5.317, 5.674, 12.556], [8.176, 8.48, 14.196], [3.322, 2.923, 13.411], [7.572, 5.077, 19.28], [1.378, 4.722, 12.933], [7.186, 7.894, 16.087], [8.575, 0.269, 16.988], [2.958, 3.538, 11.361], [8.964, 5.316, 13.705], [5.213, 0.752, 12.467], [7.255, 1.998, 13.523], [3.775, 3.19, 16.024], [2.013, 6.11, 19.727], [5.853, 7.988, 18.412], [9.049, 2.107, 11.891], [1.03, 2.638, 14.465], [5.069, 3.559, 11.624]]}, "structure_after_r2SCAN": {"cell_angstrom": [10.5, 10.5, 29.0], "elements": "O Si O O O O O O O O O O O Si Si Si O O Si Si O O O O Si Si O Si Si O Si O Si O O O O Si O Si Si O O O Si O O O O O Si O O O O O O O Si O Si O Si O O Si Si Si Si O O O O Hf O O O Hf O O O Hf O O Hf O O Hf Hf O O Hf O O O O Hf O O O O Hf Hf O Hf O Hf Hf O Hf O O O Hf O O Hf O O Hf O O O Hf Hf O Hf O O O O Hf Hf O O Hf O O O O O Hf O O O Tm O Tm Tm Tm O O O O O Po O O O O Tm O Tm Po O", "tags": "100110001110111100110010000011100110110001111101011010011110000111001100121121222111221122211111122121222221211212221121221121112212211221112221111111111111111111111", "positions_angstrom": [[7.634, 3.813, 11.798], [8.002, 7.991, 5.916], [7.133, 3.147, 7.287], [7.998, 6.532, 9.373], [1.041, 6.242, 10.425], [8.863, 3.274, 5.379], [6.727, 7.056, 5.529], [1.797, 2.548, 8.366], [3.537, 6.006, 13.418], [6.146, 5.127, 10.167], [2.675, 10.25, 11.899], [3.029, 1.208, 6.452], [0.375, 9.45, 11.783], [9.313, 9.194, 11.306], [8.938, 1.733, 16.781], [4.079, 0.371, 11.318], [7.755, 9.486, 5.254], [6.931, 1.698, 5.03], [6.458, 3.603, 10.731], [6.228, 6.551, 15.471], [6.109, 5.636, 7.662], [7.339, 0.576, 7.39], [10.277, 3.047, 10.305], [2.779, 5.827, 8.268], [5.842, 5.8, 6.075], [6.678, 1.872, 8.157], [9.803, 2.257, 7.835], [6.895, 0.259, 5.832], [4.358, 8.743, 9.277], [3.55, 5.518, 10.726], [2.03, 5.757, 13.863], [10.271, 7.116, 8.047], [10.006, 3.238, 6.516], [1.915, 0.83, 14.923], [9.524, 2.636, 13.892], [5.298, 10.439, 5.834], [6.875, 2.37, 9.717], [6.139, 0.787, 13.696], [10.113, 4.796, 6.962], [2.876, 5.554, 6.668], [8.895, 7.682, 8.705], [6.657, 9.882, 14.142], [3.529, 1.642, 10.484], [4.815, 9.73, 10.455], [4.447, 2.951, 14.478], [0.804, 1.562, 12.359], [8.03, 8.326, 7.501], [5.579, 4.018, 14.051], [1.516, 6.285, 6.083], [8.879, 7.859, 12.12], [1.207, 0.294, 11.404], [4.183, 9.732, 7.999], [8.512, 0.028, 11.615], [0.881, 2.665, 5.867], [4.234, 6.1, 5.944], [9.273, 8.839, 9.728], [6.434, 6.698, 13.848], [3.007, 7.96, 9.675], [2.487, 6.399, 9.788], [3.01, 3.944, 6.474], [10.464, 6.344, 6.623], [6.355, 4.455, 5.26], [4.367, 0.51, 7.037], [7.896, 2.816, 16.122], [0.769, 0.713, 9.869], [6.426, 6.28, 9.075], [2.219, 2.569, 6.786], [7.271, 3.165, 5.674], [0.37, 2.164, 9.119], [5.554, 7.623, 9.232], [9.401, 7.14, 5.617], [5.075, 1.674, 7.94], [0.099, 10.251, 19.481], [9.096, 10.006, 23.415], [8.921, 7.652, 18.134], [2.964, 9.401, 16.19], [5.595, 8.542, 22.021], [8.953, 0.762, 19.768], [2.096, 0.765, 21.835], [2.096, 3.29, 22.023], [7.346, 0.799, 23.79], [5.631, 1.038, 19.526], [6.983, 5.143, 15.938], [4.702, 6.579, 15.97], [7.345, 7.423, 22.311], [3.844, 6.05, 23.782], [4.787, -0.04, 17.747], [3.451, 0.867, 16.536], [2.096, 10.007, 23.416], [3.847, 8.858, 23.842], [9.094, 0.759, 21.832], [6.794, 3.938, 17.696], [7.286, 1.999, 20.265], [2.135, 1.437, 17.912], [9.934, 9.206, 14.768], [7.382, 7.303, 20.273], [3.398, 5.17, 16.844], [3.846, 0.8, 23.786], [2.096, 8.54, 22.024], [0.316, 7.224, 20.23], [5.596, 6.016, 21.83], [5.751, 6.324, 19.642], [3.845, 2.175, 22.315], [9.095, 3.285, 22.026], [5.596, 4.759, 23.411], [7.342, 3.609, 23.841], [3.844, 7.426, 22.313], [1.971, 0.454, 19.756], [7.344, 8.857, 23.838], [7.776, 3.851, 14.269], [3.811, 1.599, 20.17], [0.347, 3.606, 23.841], [2.332, 4.239, 18.289], [5.596, 10.008, 23.415], [9.097, 8.536, 22.023], [0.343, 6.048, 23.791], [0.648, 3.116, 18.387], [3.91, 6.94, 20.115], [9.099, 6.009, 21.83], [3.846, 8.473, 17.824], [2.09, 6.014, 21.832], [3.846, 3.609, 23.841], [2.652, 6.827, 17.691], [7.574, 8.892, 17.692], [0.345, 7.42, 22.316], [5.116, 5.025, 18.103], [9.128, 6.336, 19.633], [2.887, 9.318, 19.264], [0.346, 8.856, 23.842], [7.345, 6.05, 23.782], [10.402, 4.87, 18.949], [2.095, 4.758, 23.414], [7.344, 2.172, 22.316], [7.325, 10.135, 19.3], [5.776, 2.348, 18.066], [0.346, 2.171, 22.315], [5.595, 3.292, 22.02], [1.125, 7.088, 13.61], [-0.023, 2.31, 16.395], [0.515, 2.198, 20.126], [5.598, 0.766, 21.834], [9.096, 4.757, 23.415], [0.343, 0.797, 23.786], [1.963, 5.153, 15.36], [9.057, 2.289, 18.333], [1.373, 9.168, 14.498], [5.036, 1.432, 14.823], [10.228, 6.09, 12.172], [5.24, 5.637, 12.469], [8.132, 8.441, 14.122], [3.274, 2.892, 13.322], [7.49, 5.001, 19.171], [1.318, 4.633, 12.847], [7.134, 7.819, 15.98], [8.49, 0.196, 16.876], [2.913, 3.481, 11.328], [8.943, 5.283, 13.694], [5.145, 0.734, 12.421], [7.229, 1.927, 13.434], [3.699, 3.145, 15.913], [1.937, 6.046, 19.611], [5.777, 7.911, 18.291], [9.033, 2.041, 11.884], [0.987, 2.614, 14.436], [5.036, 3.498, 11.524]]}, "notes_on_the_results": {"known_limit": "Where our DFT code holds a lanthanide's 4f shell in the core, it uses pslibrary's PAW files with an added f projector. That projector was set by agreement with VASP, so a repeat in VASP isn't wholly independent. "}, "run_times": ["melt and quench of 2 cells with the learned potential PET-MAD, 64 runs (165 atoms): 2,279 to 7,648 s each on 4 vCPUs (AMD EPYC, Intel Xeon).", "r²SCAN relaxation in our DFT code, 127 runs (165 atoms): 363 to 1,879 s each on 16 vCPUs (AMD EPYC, Intel Xeon).", "HSE06 single point in our DFT code, 4 runs (165 atoms): 775 to 1,304 s each on 16 vCPUs (AMD EPYC, Intel Xeon)."]}